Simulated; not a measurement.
{"formula": "Ti3Pd4Au", "space_group": "Pmma", "property": "orbital make-up of the electronic states", "method": {"name": "r²SCAN, with Löwdin's projections of the states", "program": "our DFT code", "known_error": "In our tests on 61 crystals, our DFT code and VASP agreed within 0.05 eV on a centre and 1 point on a share nine times in ten, but another choice of orbitals often changes a share by 10 to 60% of itself, and typically moves a centre by 0.1 eV, or by 0.3 for an early metal's d and 0.7 for a metal's p."}, "notes": ["Our DFT code projects the states on free atoms' orbitals, made orthogonal by Löwdin's method, and our own script averages over energy, so counts and shares are approximate.", "A shell's centre is the mean energy of the middle 80% of its filled states, over all its element's atoms, and its marks are the means around their 10% and 90% points. Its count includes its share of the bonds, so a formally empty shell has one too.", "Energies are from the Fermi level, and states are counted down to −12 eV, or −17 for Ti 3d. A shell may have gaps between its marks, so its centre is a mean and needn't be a level. Weight in a distant band can pull a mark far out, and the centre too.", "Densities of states are of both spins, and are converged to about 5%, except beside narrow peaks and in dips. Those at the Fermi level are averaged over about 0.1 eV, so beside a steep edge they take in its tail.", "The rest of the states lies in shells that aren't named, such as most elements' outer s, or in no orbital, as between the atoms. Most metals' empty p shells aren't projected on, so their neighbours' counts and shares take in part of that weight.", "These states are calculated without spin–orbit coupling, which would split Au 5d.", "The remaining notes are on the crystal's structure and ground state.", "r²SCAN can give a metal moments that are too large, or that the real one lacks, and can choose the wrong order."], "structure": {"cell": {"a": 9.157, "b": 5.634, "c": 4.8}, "sites": [["Ti", "2a", 0, 0, 0], ["Ti", "2e", 0.25, 0, 0.3801], ["Ti", "2f", 0.25, 0.5, 0.3471], ["Pd", "4h", 0, 0.247, 0.5], ["Pd", "4k", 0.25, 0.2464, 0.8585], ["Au", "2b", 0, 0.5, 0]], "relaxed_in": "r²SCAN", "starting_structure": "a calculated one from the Alexandria database"}, "values": {"filled_shells": {"Ti 3d": {"electrons_per_atom": 2.8, "centre_eV": -1.97, "lower_mark_eV": -5.0, "upper_mark_eV": -0.3}, "Pd 4d": {"electrons_per_atom": 9.3, "centre_eV": -3.63, "lower_mark_eV": -5.4, "upper_mark_eV": -2.0}, "Au 5d": {"electrons_per_atom": 9.6, "centre_eV": -5.2, "lower_mark_eV": -6.2, "upper_mark_eV": -2.6}}, "states_at_the_fermi_level_per_eV_per_atom": 0.63, "mean_states_per_eV_per_atom_in_ranges_from_the_fermi_level": {"−1.5 to 0 eV": 0.68, "−0.3 to 0 eV": 0.61, "0 to 0.3 eV": 0.67, "0 to 1.5 eV": 1.05}, "shares_at_the_fermi_level_percent": {"Ti 3d": 61, "Pd 4d": 18, "Au 5d": 2, "the rest": 19}, "states_at_the_fermi_level_per_eV_per_atom_of_its_element": {"Ti 3d": 1.03, "Pd 4d": 0.23, "Au 5d": 0.11}}, "ground_state": {"method": "r²SCAN", "program": "our DFT code", "energy_above_hull_meV_per_atom": 82, "magnetic_order": "antiferromagnetic"}, "notes_on_the_results": {"notes": ["Within 1.5 eV of the Fermi level the density of states, per eV and atom and averaged over about 0.1 eV, is highest (1.69) at +0.95 eV. Within 1.5 eV of the Fermi level it is lowest (0.56) at −1.05 eV."]}, "run_times": {"this_property": ["Our DFT code, r²SCAN single point with density of states (32 atoms, 100 k-points, 567-point k-mesh for the density of states, spin-polarised): 4.7 min on 16 vCPUs (Intel Xeon)."]}}